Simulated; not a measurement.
{"formula": "YInS3", "space_group": "R-3", "property": "effective masses", "method": {"name": "r²SCAN without spin–orbit coupling or phonons, as the bare bands' conductivity masses, averaged over each edge's carriers at 300 K", "program": "The DFT code and BoltzTraP2 26.3.1", "known_error": "In our tests against HSE06 with spin–orbit coupling, r²SCAN's mean masses were 8% off for the electrons of 12 semiconductors and 13% off for the holes of nine, which were mostly too light."}, "notes": ["A carrier's mass is the harmonic mean over directions.", "The distance to the next band is the least at one k-point, among the states within 0.1 eV of the edge.", "Coordinates of k are in the reciprocal axes of the conventional cell.", "The remaining notes are on the crystal's structure and ground state.", "The gap in r²SCAN is typically 20 to 30% too narrow, by our tests."], "structure": {"cell": {"a": 6.754, "c": 18.074}, "sites": [["Y", "6c", 0, 0, 0.1485], ["In", "6c", 0, 0, 0.35], ["S", "18f", 0.0102, 0.3089, 0.2522]], "relaxed_in": "r²SCAN", "starting_structure": "a calculated one from the Alexandria database"}, "values": {"electron_mass_mₑ": 0.87, "electron_masses_by_direction_mₑ": {"in the ab plane": 0.6, "along c": 10}, "electron_density_of_states_mass_mₑ": 3.9, "effective_density_of_conduction_states_at_300_K_per_cm3": 1.9e+20, "conduction_bottom_at": "near k = (0.33, 0.35, 0.02)", "distance_to_the_next_conduction_band_eV": 0.36, "hole_mass_mₑ": 1.2, "hole_masses_by_direction_mₑ": {"in the ab plane": 1.2, "along c": 1.1}, "hole_density_of_states_mass_mₑ": 7.0, "effective_density_of_valence_states_at_300_K_per_cm3": 4.7e+20, "valence_top_at": "near k = (0.43, −0.15, 0.18)", "distance_to_the_next_valence_band_eV": 0.0}, "ground_state": {"method": "r²SCAN", "program": "dft", "energy_above_hull_meV_per_atom": 47, "magnetic_order": "none"}, "run_times": {"this_property": ["r²SCAN single point with band energies, 2 runs (10 atoms, 50 k-points): 5 s (bands at 2 k-points) and 11 s (bands at 40 k-points) on 4 vCPUs.", "r²SCAN single point with band energies, 5 runs (10 atoms, 50 k-points): from 8 s (bands at 269 k-points) to 15 s (bands at 320 k-points) on 16 vCPUs (AMD EPYC), summing to 54 s.", "BoltzTraP2, band interpolation and Boltzmann transport (10 atoms, 7 bands, 804 irreducible k-points): 28 s on 4 vCPUs (AMD EPYC).", "Together these used 17 vCPU-minutes."]}}